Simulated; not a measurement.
{"formula": "La2Y3Au2", "space_group": "C2/m", "property": "orbital make-up of the electronic states", "method": {"name": "r²SCAN, with Löwdin's projections of the states", "program": "our DFT code", "known_error": "In our tests on 61 crystals, our DFT code and VASP agreed within 0.05 eV on a centre and 1 point on a share nine times in ten, but another choice of orbitals often changes a share by 10 to 60% of itself, and typically moves a centre by 0.1 eV, or by 0.3 for an early metal's d and 0.7 for a metal's p."}, "notes": ["Our DFT code projects the states on free atoms' orbitals, made orthogonal by Löwdin's method, and our own script averages over energy, so counts and shares are approximate.", "A shell's centre is the mean energy of the middle 80% of its filled states, over all its element's atoms, and its marks are the means around their 10% and 90% points. Its count includes its share of the bonds, so a formally empty shell has one too.", "Energies are from the Fermi level, and states are counted down to −12 eV, or −17 for La 5d and Y 4d. A shell may have gaps between its marks, so its centre is a mean and needn't be a level. Weight in a distant band can pull a mark far out, and the centre too.", "Densities of states are of both spins, and are converged to about 5%, except beside narrow peaks and in dips. Those at the Fermi level are averaged over about 0.1 eV, so beside a steep edge they take in its tail.", "The rest of the states lies in shells that aren't named, such as most elements' outer s, or in no orbital, as between the atoms. Most metals' empty p shells aren't projected on, so their neighbours' counts and shares take in part of that weight.", "The d shells of La and Y are wide enough to take in part of the neighbours' states, so their weight in the filled states and at the Fermi level can be too high.", "The f shell of La is empty in the free atom, so its count is mixed in from other states, and its weight in the filled states and at the Fermi level depends much on the projection.", "These states are calculated without spin–orbit coupling, which would split Au 5d.", "The remaining notes are on the crystal's structure and ground state.", "r²SCAN can give a metal moments that are too large, or that the real one lacks, and can choose the wrong order."], "structure": {"cell": {"a": 12.916, "b": 3.823, "c": 9.479, "beta": 116.95}, "sites": [["La", "4i", 0.3415, 0, 0.1878], ["Y", "2a", 0, 0, 0], ["Y", "4i", 0.1151, 0, 0.4435], ["Au", "4i", 0.3397, 0, 0.7623]], "relaxed_in": "r²SCAN", "starting_structure": "a calculated one from the Alexandria database"}, "values": {"filled_shells": {"La 5d": {"electrons_per_atom": 2.4, "centre_eV": -1.12, "lower_mark_eV": -4.0, "upper_mark_eV": -0.2}, "La 4f": {"electrons_per_atom": 0.1, "centre_eV": -0.96, "lower_mark_eV": -4.5, "upper_mark_eV": -0.1}, "Y 4d": {"electrons_per_atom": 2.0, "centre_eV": -1.55, "lower_mark_eV": -5.1, "upper_mark_eV": -0.2}, "Au 5d": {"electrons_per_atom": 9.5, "centre_eV": -5.15, "lower_mark_eV": -5.4, "upper_mark_eV": -4.9}}, "states_at_the_fermi_level_per_eV_per_atom": 0.93, "mean_states_per_eV_per_atom_in_ranges_from_the_fermi_level": {"−1.5 to 0 eV": 0.87, "−0.3 to 0 eV": 1.01, "0 to 0.3 eV": 0.91, "0 to 1.5 eV": 1.24}, "shares_at_the_fermi_level_percent": {"Y 4d": 43, "La 5d": 31, "La 4f": 4, "Au 5d": 2, "the rest": 20}, "states_at_the_fermi_level_per_eV_per_atom_of_its_element": {"La 5d": 1.01, "La 4f": 0.13, "Y 4d": 0.93, "Au 5d": 0.069}}, "ground_state": {"method": "r²SCAN", "program": "our DFT code", "energy_above_hull_meV_per_atom": 35, "magnetic_order": "antiferromagnetic"}, "notes_on_the_results": {"notes": ["Within 1.5 eV of the Fermi level the density of states, per eV and atom and averaged over about 0.1 eV, is highest (1.83) at +1.35 eV. Within 1.5 eV of the Fermi level it is lowest (0.55) at −1.40 eV."]}, "run_times": {"this_property": ["Our DFT code, r²SCAN single point with density of states, 2 runs (14 atoms, 300 k-points, 1,944-point k-mesh for the density of states, spin-polarised): 4.9 to 6.0 min each on 16 vCPUs (AMD EPYC)."]}}